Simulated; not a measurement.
{"formula": "Ba2Sr5Ca3", "space_group": "C2/m", "property": "a calculation that gave no result", "of": {"calculation": "the analysis of the shells"}, "method": {"name": "the analysis of the shells, for the crystal as relaxed in r²SCAN", "program": "dft"}, "caution": "The crystal's structure or ground state is in some doubt; see the notes after the results.", "structure": {"cell": {"a": 21.671, "b": 4.13, "c": 12.911, "beta": 107.04}, "sites": [["Ba", "4i", 0.3096, 0, 0.8987], ["Sr", "2a", 0, 0, 0], ["Sr", "4i", 0.0988, 0, 0.7776], ["Sr", "4i", 0.2992, 0, 0.4079], ["Ca", "2d", 0, 0.5, 0.5], ["Ca", "4i", 0.0986, 0, 0.3198]], "relaxed_in": "r²SCAN", "starting_structure": "a calculated one from the Alexandria database"}, "ground_state": {"method": "r²SCAN", "program": "dft", "energy_above_hull_meV_per_atom": 55, "magnetic_order": "antiferromagnetic"}, "notes_on_the_results": {"notes": ["The DFT code has no result, since this run didn't finish.", "The remaining notes are on the crystal's structure and ground state.", "Only some starts reach its moments, and DFT often gives such a metal moments that the real one lacks, so this one's may not be real."]}, "run_times": {"this_calculation": ["r²SCAN single point with density of states (20 atoms, 9×9×9 k-mesh, 16×16×16 k-mesh for the density of states, spin-polarised): 2.6 h on 32 vCPUs (Intel Xeon).", "r²SCAN single point with density of states, with its SCF unconverged, 2 runs (20 atoms, 9×9×9 k-mesh, 16×16×16 k-mesh for the density of states, spin-polarised): 1.8 to 1.9 h each on 32 vCPUs (Intel Xeon).", "r²SCAN single point with density of states, out of memory (20 atoms, 9×9×9 k-mesh, 16×16×16 k-mesh for the density of states, spin-polarised): 4 s on 32 vCPUs (Intel Xeon).", "r²SCAN single point with density of states, out of memory (20 atoms, 13×13×13 k-mesh, 16×16×16 k-mesh for the density of states, spin-polarised): 35 s on 16 vCPUs (Intel Xeon).", "Together these used 202 vCPU-hours."]}}